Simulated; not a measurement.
{"material": "ZrO2 with Al on 3.12% of the cation sites, Sc on 3.12% of the cation sites and compensating vacancies on 1.56% of the O sites, stress-free", "wanted": "its permittivity, stiffness and piezoelectric constants", "series": ["ZrO2 with 1 X on cation sites, 1 Sc on cation sites and 1 anion vacancy, in a cell of 32 formula units, stress-free: the element X changes", "ZrO2 with 1 Al on cation sites, 1 X on cation sites and 1 anion vacancy, in a cell of 32 formula units, stress-free: the element X changes", "Fluorite oxides with 1 Al on cation sites, 1 Sc on cation sites and 1 anion vacancy, in a cell of 32 formula units, stress-free: the host changes", "ZrO2 with n Al on cation sites, n Sc on cation sites and n anion vacancies, in a cell of 32 formula units, stress-free: the number n changes"], "method": "Plane-wave PAW DFT in our DFT code, at 0 K, in a neutral periodic cell of 32 formula units, Zr30AlScO63, with a smooth cutoff centred at 570 eV (510 in HSE06). Structures were searched with the learned potential PET-MAD, and relaxed on the forces of r²SCAN+rVV10. The cations are in one fixed quasi-random arrangement. Vacancies and guest anions are on the lowest sites that a search of each stress-free phase found. The search for the tetragonal phase leans against forms in which Hf and Zr lose their eighth bond, so such a form can lie lower. The cell's edges are relaxed and its angles held, but for the monoclinic one. Values in r²SCAN, PBEsol, LDA and HSE06 are each relaxed again in that functional, on its own lattice. Gaps are between the last filled and the first empty level on four k-points that include Γ, after a search for lower electronic states. Optical permittivities and Born charges are by perturbation theory, on k-points that our DFT code refines. The ions' harmonic response, the stiffness and the Berry phases are by finite differences on the k-point (¼, ¼, ¼), and in HSE06 on those four points.", "definitions": "Permittivities are relative and at fixed strain, stiffnesses are at fixed field, and piezoelectric constants are the proper ones. All are those of one domain, with no part from moving walls, hopping defects or a change of phase. Axes 1, 2 and 3 are x, y and z, which lie along or near each cell's a, b and c. In the polar phase a is the long axis, and c points along the polarisation as counted from the fluorite structure. The tetragonal phase has a cell like the fluorite's, and its fourfold axis is that of its largest shift, which is usually a. d33f is along c, with the plane across it clamped. A mean is a third of the trace. The effective polar frequency is that at which one vibration with all the Born charges' strength would give the ions' part of the permittivity. The shifts are means along axis 3, for a field or a strain along it, and linearity is tested only there. Coordinations are Hoppe's effective ones.", "known_errors": ["Mean errors of r²SCAN+rVV10 against measurements at room temperature, with marks that were set beforehand: monoclinic and polar fluorites' static permittivity, 17% on 4 values (mark 25%); bulk yttria-stabilised zirconia's static permittivity, 21% on 4 values (mark 20%) and 44% on 1 change with doping, which misses; doped tetragonal and cubic films' static permittivity, 41% on 6 values (mark 25%), which misses; yttria-stabilised zirconia's optical permittivity, 9% on 1 value (mark 10%).", "For HfO2 and its alloys alone, the sizes were off by these amounts: static permittivity −31 to +145% (8 values).", "For ZrO2 and its alloys alone, the sizes were off by these amounts: static permittivity −11 to +27% (6 values); optical permittivity +9% (1 value).", "Laboratories differ by up to about half on these permittivities. Stiffnesses, piezoelectric constants, strained films and uncompensated vacancies weren't checked against measurements.", "Against denser k-meshes, in one or two doped cells, the semilocal permittivities, stiffnesses and e33 moved by 0.2% at most, and the shears' e by under 2%, but the one k-point splits tetragonal HfO2's two equal principal values by up to 6%.", "In 16 polar cells VASP, along our DFT code's patterns of shifts, differed on average by 2.9% in the ions' part of ε33, 3.7% in e33 and 0.6% in C33.", "In 3 doped hafnias, the standard deviation between two or three quasi-random arrangements was 0 to 2% in the monoclinic phase's mean static permittivity, 1 to 5% in the polar one's, 18 to 39% in the tetragonal one's and 7 to 43% in e33.", "In 5 doped zirconias, the standard deviation between two or three quasi-random arrangements was 0 to 1% in the monoclinic phase's mean static permittivity, 1 to 10% in the polar one's, 2 to 7% in the tetragonal one's and 3 to 32% in e33."], "phases": {"polar orthorhombic (Pca2₁)": {"mean_static_permittivity": {"r²SCAN+rVV10": 26.2, "r²SCAN": 26.5, "PBEsol": 27.3, "LDA": 25.5, "HSE06": 25.3}, "static_permittivity_11_22_33": {"r²SCAN+rVV10": [21.9, 26.4, 30.3], "r²SCAN": [22.1, 27.4, 30.2], "PBEsol": [23.3, 28.1, 30.6], "LDA": [21.7, 26.3, 28.6], "HSE06": [21.2, 26.1, 28.5]}, "mean_optical_permittivity": {"r²SCAN+rVV10": 4.98, "r²SCAN": 4.96, "PBEsol": 5.43, "LDA": 5.42, "HSE06": 4.61}, "e33_C_per_m2": {"r²SCAN+rVV10": -1.66, "r²SCAN": -1.32, "PBEsol": -1.52, "LDA": -1.49, "HSE06": -1.19}, "e31_C_per_m2": {"r²SCAN+rVV10": -1.73, "r²SCAN": -1.83, "PBEsol": -1.55, "LDA": -0.73, "HSE06": -1.84}, "e32_C_per_m2": {"r²SCAN+rVV10": -1.86, "r²SCAN": -1.78, "PBEsol": -1.67, "LDA": -1.5, "HSE06": -1.65}, "e15_C_per_m2": {"r²SCAN+rVV10": -0.34, "r²SCAN": -0.3, "PBEsol": -0.34, "LDA": -0.14, "HSE06": -0.29}, "e24_C_per_m2": {"r²SCAN+rVV10": 0.76, "r²SCAN": 0.82, "PBEsol": 0.78, "LDA": 0.85, "HSE06": 0.74}, "d33_pm_per_V": {"r²SCAN+rVV10": -3.0, "r²SCAN": -1.5, "PBEsol": -2.8, "LDA": -2.9, "HSE06": -1.2}, "d31_pm_per_V": {"r²SCAN+rVV10": -4.2, "r²SCAN": -4.4, "PBEsol": -3.5, "LDA": 0.2, "HSE06": -4.6}, "d32_pm_per_V": {"r²SCAN+rVV10": -2.6, "r²SCAN": -2.9, "PBEsol": -2.5, "LDA": -3.0, "HSE06": -2.5}, "d15_pm_per_V": {"r²SCAN+rVV10": -6.4, "r²SCAN": -4.9, "PBEsol": -6.3, "LDA": -1.9, "HSE06": -4.5}, "d24_pm_per_V": {"r²SCAN+rVV10": 12.3, "r²SCAN": 12.4, "PBEsol": 13.0, "LDA": 12.3, "HSE06": 10.4}, "d33f_pm_per_V": {"r²SCAN+rVV10": -4.9, "r²SCAN": -3.6, "PBEsol": -4.54, "LDA": -3.92, "HSE06": -3.08}, "C11_C22_C33_GPa": {"r²SCAN+rVV10": [333, 378, 375], "r²SCAN": [319, 375, 380], "PBEsol": [331, 367, 364], "LDA": [369, 389, 384], "HSE06": [320, 389, 394]}, "C23_C13_C12_GPa": {"r²SCAN+rVV10": [124, 97, 133], "r²SCAN": [125, 95, 124], "PBEsol": [124, 102, 135], "LDA": [135, 124, 158], "HSE06": [128, 94, 123]}, "C44_C55_C66_GPa": {"r²SCAN+rVV10": [67, 66, 105], "r²SCAN": [70, 64, 101], "PBEsol": [64, 65, 102], "LDA": [71, 76, 113], "HSE06": [74, 64, 101]}, "Hill_bulk_and_shear_moduli_GPa": {"r²SCAN+rVV10": [196, 90], "r²SCAN": [194, 91], "PBEsol": [196, 88], "LDA": [219, 97], "HSE06": [197, 94]}, "gap_eV": {"r²SCAN+rVV10": 3.98, "r²SCAN": 4.01, "PBEsol": 3.54, "LDA": 3.54, "HSE06": 5.14}, "lattice_constants_A": {"r²SCAN+rVV10": [5.254, 5.051, 5.08], "r²SCAN": [5.272, 5.062, 5.093], "PBEsol": [5.239, 5.04, 5.067], "LDA": [5.193, 5.006, 5.028], "HSE06": [5.255, 5.047, 5.079]}, "what_explains_them_in_r²SCAN+rVV10": {"volume_per_cation_site_A3": 33.7, "density_g_per_cm3": 5.876, "by_element": {"Al": {"coordination": 4.2, "bond_A": 1.864, "bader_charge_e": 2.59, "mean_born_charge_e": 3.34, "shift_against_O_pm_per_MV_per_cm": 1.71, "shift_against_O_pm_per_percent_of_strain": -4.23}, "Zr": {"coordination": 6.6, "bond_A": 2.141, "bader_charge_e": 2.69, "mean_born_charge_e": 5.34, "shift_against_O_pm_per_MV_per_cm": 1.04, "shift_against_O_pm_per_percent_of_strain": -1.07}, "Sc": {"coordination": 6.5, "bond_A": 2.141, "bader_charge_e": 2.13, "mean_born_charge_e": 4.02, "shift_against_O_pm_per_MV_per_cm": 1.3, "shift_against_O_pm_per_percent_of_strain": -1.75}, "O": {"coordination": 3.3, "bond_A": 2.13, "bader_charge_e": -1.35, "mean_born_charge_e": -2.66}}, "largest_shear_stress_that_the_held_shape_leaves_GPa": 0.3, "anions'_mean_polar_shift_A": 0.26, "vacancies'_and_guest_anions'_sites": [{"what": "anion vacancy", "bonded_sites": ["Al", "Zr", "Zr"], "nearest_dopant_A": 2.1}], "effective_polar_frequency_per_cm": 295, "ions'_part_of_the_permittivity_33": {"linear": 25.3, "between fields of ±1 MV/cm": 25.4}, "with_the_ions_clamped": {"e33_C_per_m2": 0.61, "C33_GPa": 427}, "ions'_part_of_e33_C_per_m2": {"linear": -2.27, "between strains of ±0.5%": -2.26}}}, "tetragonal (P4₂/nmc)": {"mean_static_permittivity": {"r²SCAN+rVV10": 44.0, "r²SCAN": 54.4, "PBEsol": 47.5, "LDA": 36.3, "HSE06": 52.7}, "static_permittivity's_principal_values": {"r²SCAN+rVV10": [20.0, 51.4, 60.6], "r²SCAN": [19.7, 61.5, 82.0], "PBEsol": [21.6, 55.0, 65.7], "LDA": [23.5, 40.2, 45.1], "HSE06": [19.8, 58.4, 79.8]}, "mean_optical_permittivity": {"r²SCAN+rVV10": 5.03, "r²SCAN": 5.0, "PBEsol": 5.5, "LDA": 5.51, "HSE06": 4.66}, "Hill_bulk_and_shear_moduli_GPa": {"r²SCAN+rVV10": [188, 59]}, "gap_eV": {"r²SCAN+rVV10": 4.47, "r²SCAN": 4.48, "PBEsol": 3.95, "LDA": 3.93, "HSE06": 5.64}, "lattice_constants_A": {"r²SCAN+rVV10": [5.174, 5.073, 5.073], "r²SCAN": [5.201, 5.084, 5.083], "PBEsol": [5.152, 5.061, 5.061], "LDA": [5.078, 5.026, 5.026], "HSE06": [5.177, 5.067, 5.067]}, "share_of_Hf_and_Zr_with_eight_bonds_of_those_that_vacancies_allow": {"r²SCAN+rVV10": 1.0, "r²SCAN": 1.0, "PBEsol": 1.0, "LDA": 1.0, "HSE06": 1.0}, "what_explains_them_in_r²SCAN+rVV10": {"volume_per_cation_site_A3": 33.29, "density_g_per_cm3": 5.95, "by_element": {"Al": {"coordination": 4.0, "bond_A": 1.827, "bader_charge_e": 2.59, "mean_born_charge_e": 3.21, "shift_against_O_pm_per_MV_per_cm": 0.33}, "Zr": {"coordination": 6.7, "bond_A": 2.153, "bader_charge_e": 2.69, "mean_born_charge_e": 5.41, "shift_against_O_pm_per_MV_per_cm": 2.1}, "Sc": {"coordination": 6.2, "bond_A": 2.143, "bader_charge_e": 2.12, "mean_born_charge_e": 3.92, "shift_against_O_pm_per_MV_per_cm": 2.24}, "O": {"coordination": 3.3, "bond_A": 2.138, "bader_charge_e": -1.36, "mean_born_charge_e": -2.69}}, "largest_shear_stress_that_the_held_shape_leaves_GPa": 0.2, "anions'_mean_tetragonal_shift_along_a_b_c_A": [0.25, 0.04, 0.04], "vacancies'_and_guest_anions'_sites": [{"what": "anion vacancy", "bonded_sites": ["Sc", "Zr", "Zr", "Zr"], "nearest_dopant_A": 2.1}], "effective_polar_frequency_per_cm": 219, "ions'_part_of_the_permittivity_33": {"linear": 51.7, "between fields of ±1 MV/cm": 51.4}}}, "monoclinic (P2₁/c)": {"mean_static_permittivity": {"r²SCAN+rVV10": 19.5, "r²SCAN": 19.9, "PBEsol": 20.6, "LDA": 19.4, "HSE06": 19.2}, "static_permittivity's_principal_values": {"r²SCAN+rVV10": [16.4, 20.5, 21.5], "r²SCAN": [16.9, 20.9, 21.9], "PBEsol": [17.4, 21.6, 22.9], "LDA": [16.2, 20.3, 21.6], "HSE06": [16.6, 20.0, 20.9]}, "mean_optical_permittivity": {"r²SCAN+rVV10": 4.82, "r²SCAN": 4.78, "PBEsol": 5.22, "LDA": 5.22, "HSE06": 4.45}, "Hill_bulk_and_shear_moduli_GPa": {"r²SCAN+rVV10": [179, 92]}, "gap_eV": {"r²SCAN+rVV10": 4.09, "r²SCAN": 4.09, "PBEsol": 3.61, "LDA": 3.6, "HSE06": 5.21}, "lattice_constants_A": {"r²SCAN+rVV10": [5.276, 5.131, 5.211], "r²SCAN": [5.307, 5.153, 5.21], "PBEsol": [5.279, 5.129, 5.193], "LDA": [5.227, 5.087, 5.162], "HSE06": [5.3, 5.149, 5.185]}, "what_explains_them_in_r²SCAN+rVV10": {"angles_deg": [90.0, 90.0, 99.5], "volume_per_cation_site_A3": 34.79, "density_g_per_cm3": 5.693, "by_element": {"Al": {"coordination": 4.9, "bond_A": 1.906, "bader_charge_e": 2.59, "mean_born_charge_e": 3.34, "shift_against_O_pm_per_MV_per_cm": 0.62}, "Zr": {"coordination": 6.7, "bond_A": 2.138, "bader_charge_e": 2.68, "mean_born_charge_e": 5.26, "shift_against_O_pm_per_MV_per_cm": 0.57}, "Sc": {"coordination": 6.5, "bond_A": 2.156, "bader_charge_e": 2.12, "mean_born_charge_e": 3.98, "shift_against_O_pm_per_MV_per_cm": 0.61}, "O": {"coordination": 3.4, "bond_A": 2.13, "bader_charge_e": -1.35, "mean_born_charge_e": -2.62}}, "largest_shear_stress_that_the_held_shape_leaves_GPa": 0.5, "vacancies'_and_guest_anions'_sites": [{"what": "anion vacancy", "bonded_sites": ["Al", "Zr", "Zr"], "nearest_dopant_A": 2.0}], "effective_polar_frequency_per_cm": 348, "ions'_part_of_the_permittivity_33": {"linear": 15.6, "between fields of ±1 MV/cm": 15.6}}}}, "changes": {"from": "ZrO2, stress-free", "the polar phase's mean static permittivity": {"r²SCAN+rVV10": 1.2, "r²SCAN": 0.7, "PBEsol": 0.9, "LDA": 1.0, "HSE06": 0.5, "methods_agree_on_the_sign": "yes"}, "the polar phase's e33, in C/m²": {"r²SCAN+rVV10": 0.0, "r²SCAN": 0.16, "PBEsol": 0.04, "LDA": 0.29, "HSE06": 0.22, "methods_agree_on_the_sign": "too close to tell"}, "the polar phase's d33 with its plane clamped, in pm/V": {"r²SCAN+rVV10": -0.47, "r²SCAN": 0.3, "PBEsol": -0.25, "LDA": 0.84, "HSE06": 0.48, "methods_agree_on_the_sign": "no"}, "the tetragonal phase's mean static permittivity": {"r²SCAN+rVV10": -4.7, "r²SCAN": -2.4, "PBEsol": -4.0, "LDA": -3.9, "HSE06": 0.4, "methods_agree_on_the_sign": "too close to tell"}, "the monoclinic phase's mean static permittivity": {"r²SCAN+rVV10": -0.3, "r²SCAN": -0.2, "PBEsol": 0.0, "LDA": -0.1, "HSE06": 0.0, "methods_agree_on_the_sign": "too close to tell"}}, "r²SCAN+rVV10_structure_of_the_polar_phase": {"cell_A": [[10.508, 0.0, 0.0], [0.0, 10.102, 0.0], [0.0, 0.0, 10.16]], "fractional_positions": {"Al": "0.0032 0.9961 0.9913", "Zr": "0.9859 0.9921 0.5000; 0.0133 0.7600 0.7543; 0.0161 0.7639 0.2419; 0.9819 0.4917 0.9974; 0.9855 0.4926 0.4992; 0.0078 0.2553 0.7545; 0.0160 0.2539 0.2494; 0.7670 0.9906 0.7542; 0.7613 0.9863 0.2572; 0.7367 0.7556 0.9908; 0.7340 0.7565 0.5023; 0.7673 0.4916 0.2524; 0.7285 0.2747 0.9866; 0.7367 0.2611 0.5053; 0.4887 0.9911 0.0022; 0.4844 0.9904 0.5028; 0.5151 0.7564 0.7511; 0.5165 0.7545 0.2497; 0.4799 0.4923 0.0017; 0.4850 0.4901 0.5016; 0.5120 0.2585 0.7478; 0.5193 0.2571 0.2526; 0.2641 0.9910 0.7531; 0.2673 0.9906 0.2513; 0.2364 0.7584 0.0007; 0.2325 0.7574 0.5011; 0.2612 0.4920 0.7504; 0.2641 0.4892 0.2526; 0.2311 0.2542 0.0005; 0.2334 0.2582 0.5032", "Sc": "0.7681 0.4965 0.7417", "O": "0.8641 0.8504 0.8672; 0.8848 0.8580 0.6208; 0.8640 0.8517 0.3680; 0.8959 0.9102 0.1114; 0.9330 0.5930 0.8233; 0.8180 0.5907 0.5642; 0.9357 0.5909 0.3152; 0.8189 0.5955 0.0767; 0.8637 0.3618 0.8702; 0.8858 0.3564 0.6226; 0.8668 0.3564 0.3733; 0.8788 0.3449 0.1197; 0.9219 0.0962 0.8605; 0.8226 0.0959 0.5844; 0.9271 0.0929 0.3249; 0.6159 0.8953 0.8751; 0.6344 0.8943 0.6262; 0.6164 0.8928 0.3752; 0.6436 0.8860 0.1251; 0.6791 0.6586 0.8200; 0.5648 0.6609 0.5692; 0.6818 0.6564 0.3226; 0.5649 0.6589 0.0683; 0.6097 0.3910 0.8767; 0.6319 0.3942 0.6252; 0.6168 0.3918 0.3749; 0.6315 0.3962 0.1236; 0.6791 0.1590 0.8219; 0.5679 0.1585 0.5719; 0.6859 0.1567 0.3276; 0.6008 0.1429 0.0821; 0.3663 0.8572 0.8761; 0.3827 0.8556 0.6259; 0.3658 0.8547 0.3751; 0.3919 0.8574 0.1245; 0.4294 0.5898 0.8208; 0.3156 0.5889 0.5690; 0.4324 0.5875 0.3192; 0.3129 0.5883 0.0729; 0.3597 0.3562 0.8752; 0.3815 0.3566 0.6254; 0.3668 0.3533 0.3762; 0.3853 0.3518 0.1254; 0.4315 0.0929 0.8269; 0.3187 0.0916 0.5749; 0.4361 0.0899 0.3224; 0.3264 0.0943 0.0744; 0.1107 0.9011 0.8838; 0.1341 0.8941 0.6276; 0.1141 0.8934 0.3754; 0.1469 0.8860 0.1290; 0.1829 0.6634 0.8203; 0.0668 0.6592 0.5728; 0.1802 0.6590 0.3195; 0.0629 0.6623 0.0664; 0.1112 0.3917 0.8745; 0.1320 0.3919 0.6259; 0.1168 0.3913 0.3747; 0.1317 0.3891 0.1240; 0.1782 0.1581 0.8221; 0.0672 0.1554 0.5776; 0.1815 0.1559 0.3256; 0.0654 0.1429 0.0751"}}, "run_times": ["one phase's search with PET-MAD, and its r²SCAN+rVV10 relaxations in our DFT code, 6 runs (95 atoms): 898 to 2,438 s each on 8 vCPUs (AMD EPYC 9755, Intel Xeon).", "r²SCAN+rVV10 relaxations and responses to fields and strains, for 3 phases, in our DFT code (95 atoms): 7,514 s on 8 vCPUs (AMD EPYC 9755).", "the phases relaxed again in r²SCAN, in our DFT code, with steps from PET-MAD (95 atoms): 318 s on 8 vCPUs (Intel Xeon).", "r²SCAN relaxations and responses to fields and strains, for 3 phases, in our DFT code (95 atoms): 1,687 s on 16 vCPUs (Intel Xeon).", "the phases relaxed again in PBEsol, in our DFT code, with steps from PET-MAD (95 atoms): 118 s on 8 vCPUs (AMD EPYC).", "PBEsol relaxations and responses to fields and strains, for 3 phases, in our DFT code (95 atoms): 3,530 s on 16 vCPUs (Intel Xeon).", "the phases relaxed again in LDA, in our DFT code, with steps from PET-MAD (95 atoms): 259 s on 8 vCPUs (Intel Xeon).", "LDA relaxations and responses to fields and strains, for 3 phases, in our DFT code (95 atoms): 1,422 s on 16 vCPUs (AMD EPYC).", "HSE06 relaxations and responses to fields and strains, for 3 phases, in our DFT code (95 atoms): 27,463 s on 16 vCPUs (Intel Xeon)."]}